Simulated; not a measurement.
{"formula": "Ga3SiCN3", "space_group": "Pm", "property": "spontaneous polarisation and its reversal", "method": {"name": "r²SCAN, by the Berry phase along a path from a relaxed non-polar structure, at 0 K", "program": "The DFT code, with our own scripts for that structure, the path, the branch and the barrier", "known_error": "The error of these figures isn't known, since our tests against measurement counted no such run."}, "notes": ["Of three far references that were found, DFT was given only the two that a learned potential, PET-OMat, chose after relaxing each itself. No value here is the potential's.", "References were sought only in the crystal's primitive cell. An antipolar order that needs a larger cell wasn't tried, and could lie far lower, even below the crystal.", "The search can miss a real ferroelectric, as in our tests it did NaNO₂, which reverses by turning its groups.", "The remaining notes are on the crystal's structure and ground state.", "The gap in r²SCAN is typically 20 to 30% too narrow, by our tests."], "caution": "Some of these results are doubtful; see the notes after them.", "values": {"spontaneous_polarisation_μC_per_cm2": null, "switching_barrier_upper_bound_meV_per_atom": null, "polar_well_depth_upper_bound_meV_per_atom": null, "ideal_switching_field_upper_bound_MV_per_cm": null}, "structure": {"cell": {"a": 5.141, "b": 3.145, "c": 5.457, "beta": 90.33}, "sites": [["Ga", "1a", 0, 0, 0], ["Ga", "1a", 0.4956, 0, 0.6673], ["Ga", "1b", 0.4999, 0.5, 0.1746], ["Si", "1b", 0.9971, 0.5, 0.5007], ["C", "1a", 0.8829, 0, 0.6503], ["N", "1a", 0.3805, 0, 0.0061], ["N", "1b", 0.3446, 0.5, 0.5006], ["N", "1b", 0.8839, 0.5, 0.1908]], "relaxed_in": "r²SCAN", "starting_structure": "a calculated one from the Open Quantum Materials Database"}, "ground_state": {"method": "r²SCAN", "program": "dft", "energy_above_hull_meV_per_atom": 52, "magnetic_order": "none"}, "notes_on_the_results": {"notes": ["This run failed a check, so its figures are only in these notes, as calculated, and aren't given as values. The route that was found is so long and so high that it says little of the crystal's own polarisation.", "The polarisation came out as 167 μC/cm², along [0.06 0 −1]. The polarisation is the change from the reference, a non-polar structure halfway to the reversed crystal, on the one branch that the Berry phase follows over 11 points of a path from there to the crystal, which are interpolated and not relaxed. It is the charge that this route carries, and one that moves other atoms, or turns whole molecules, can give another size or the opposite sign.", "Relaxed with its symmetry held, the reference has space group P2/m, and came out 1082 meV per atom above the crystal.", "With its own axes and origin, it has a = 3.221 Å, b = 5.302 Å, c = 5.845 Å and beta = 102.54°, with Ga at 1a (0, 0, 0), Ga at 2k (0, 0.2544, 0.5), Si at 1e (0.5, 0.5, 0), C at 1b (0, 0.5, 0), N at 1h (0.5, 0.5, 0.5) and N at 2m (0.2258, 0, 0.7381).", "From the reference to the crystal, the crystal's sites move along the polarisation by Ga1 +1.23, Ga2 +0.40, Ga3 +0.27, Si +1.31, C +0.45, N1 −0.06, N2 −0.17 and N3 +0.23 Å, measured from the mean of the N atoms. The largest shift in any direction is 1.52 Å, of Si.", "Barrier to reversal: 1082 meV per atom, since the reference is the top of the path. Another route could be easier.", "Ideal switching field: 265 MV/cm, from the path's steepest slope of the energy against the polarisation, with the whole crystal turning over at once. Real crystals switch at far lower fields, by moving the walls between domains, if they don't break down first.", "The path has a gap at every point that was calculated, and the reference's is 0.20 eV.", "Another reference, in space group P4/mmm, lies 716 meV per atom above the crystal, so the polar well is at most that deep. It gives no polarisation, since it has no gap, or one under 0.15 eV, in r²SCAN (whose gaps are usually too narrow).", "The search found only far references, which take a large shear, or a shift of over 1.2 Å for some atom or 0.56 Å as a root mean square. A real crystal may well not switch by so long a route.", "A path with a barrier of over 300 meV per atom doesn't show that a field could reverse the crystal."]}, "run_times": {"this_property": ["The learned potential PET-OMat, screening of polarisation-switching paths (8 atoms, 3 paths): 12 s on 4 vCPUs (Intel Xeon).", "r²SCAN relaxation, 3 runs (8 atoms): from 12 s (490 k-points, 5 steps) to 21 s (90 k-points, 11 steps) on 4 vCPUs (AMD EPYC), summing to 50 s.", "r²SCAN relaxation, 2 runs (8 atoms, 6 steps): 12 s (192 k-points) and 17 s (400 k-points) on 16 vCPUs (AMD EPYC).", "r²SCAN single point (8 atoms, 1,152 k-points): 10 s on 4 vCPUs (AMD EPYC).", "r²SCAN single point with band energies (8 atoms, 250 k-points, bands at 367 k-points): 7 s on 16 vCPUs (AMD EPYC).", "r²SCAN single point with band energies, 2 runs (8 atoms, 250 k-points): 10 s (bands at 45 k-points) and 10 s (bands at 11 k-points) on 4 vCPUs (AMD EPYC).", "r²SCAN single point with Berry-phase polarisation, 11 runs (8 atoms, 1,350 k-points): 11 to 27 s each on 16 vCPUs (AMD EPYC), summing to 3.8 min.", "Together these used 76 vCPU-minutes."]}}